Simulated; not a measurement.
{"step": "Sc(CH3CH(CH2)CH3)Cp2* → Sc(CH3C(CH2)CH3)Cp2* + H*", "abbreviations": {"CH3CH(CH2)CH3": "isobutyl, C4H9", "Cp": "cyclopentadienyl, C5H5"}, "face": "Al₃Sc(111)", "about": "Part of a network of reactions for the thermal atomic layer deposition of Al3Sc on itself. The slab was cut from the crystal at rev-vdW-DF2's lattice (a = 4.094 Å), and is 7.3 Å thick, with its lowest 50% of atoms held and Al and Sc outermost. In rev-vdW-DF2 it had the lowest surface energy of 9 endings of 5 low-index faces that aren't polar, each in its smallest cell, at chemical potentials midway between those of the film's equilibria with its two neighbouring solids. In rev-vdW-DF2's tests of this slab with Cl, CO and an adatom, a finer k-mesh than the energies' moved an energy of adsorption by up to 0.03 eV (2.3%), a wider cell (where the site was the same) by 0.04 eV (2.8%), and more held layers by 0.11 eV (7.6%), where the percentages are of those energies' mean size.", "method": "Plane-wave PAW DFT in our DFT code. rev-vdW-DF2 made the structures and vibrations, from starts that learned potentials proposed, and r²SCAN+rVV10, optB88-vdW and RPBE are single points on those structures. optB88-vdW is close kin to rev-vdW-DF2, so their agreement shows little, and RPBE has no dispersion, so it binds large fragments too weakly. A star marks what is adsorbed. Each fragment is alone in its cell on a clean face, where a film that grows is crowded and rough. Energies are electronic, with no zero-point energy unless they say so. The slab is Al84Sc28, with its lowest 56 atoms held, in a cell of 2.03 nm² by 27.5 Å, with a dipole correction. Its k-mesh is 2×2 shifted for structures and 2×2 shifted for energies, which are extrapolated from a Gaussian smearing of 0.2 eV. Each energy had a search for lower electronic states. rev-vdW-DF2's also tested for a magnet, and the other methods have spin only where it found one. Wavenumbers are with the slab held still, so by the reduced mass the stretch of a bond to one of its atoms is too low, by up to about half where that atom is much the lighter. Reactants and products are each at their lowest found, and apart, from runs that aren't among those timed here. Atoms count as bonded within 1.22 times the sum of their covalent radii plus 0.1 Å, and hollows of different stacking aren't told apart.", "search": "The learned potential PET-MAD began 18 scans and 40 guesses with the bonds half made, and refined the lowest, which it also tried at 24 other places. Another learned potential climbed from 32 copies of the lowest tops. DFT tried 3 of the lowest paths, and a lower one may exist. Moves between sites and conformers are taken to be faster than the step. One calculator jumped between all these structures, which is the likely cause of any warning on its trajectory's energy.", "known_errors": ["Against 15 barriers of small molecules on Ru, Rh, Ir and NiAl, derived from measurements (three are those of functionals that match molecular beams, one of them RPBE), the mean absolute error was 0.41 eV (46% of the mean size) in rev-vdW-DF2, 0.50 (55%) in r²SCAN+rVV10, 0.35 (39%) in optB88-vdW and 0.16 (18%) in RPBE. On average rev-vdW-DF2 put the 7 from the gas 0.56 eV (77%) too low, the 5 splittings on the surface 0.29 eV (31%) too low and the 3 recombinations 0.28 eV (22%) too high. In rev-vdW-DF2, 29 differences between them of over 0.2 eV (0.87 on average) were 58% off, and 86% had the right sign. So rev-vdW-DF2 missed our pass mark (0.2 eV and 25%, with differences under 50% off and 85% right in sign). RPBE met it. Trends between faces are barely tested. No measured case had a halogen, a precursor or a large ligand, or was on Mo or a silicide.", "In all 26 whole reactions that were checked against tabulated enthalpies (of metal halides, carbonyls and RuO₄), all four methods put the way from the gaseous precursor to the film too far uphill, by a mean 1.6 to 1.9 eV a molecule (47% to 57% of the mean size). Their spread doesn't show this error, and how it's shared among the steps is unknown.", "A random 162 steps were searched again on PET-MAD alone, about three times as hard and from another seed. In rev-vdW-DF2 its top was over 0.1 eV lower (about 14% of a typical barrier) in 24, and that much higher in 11. Only 10 of the lower ones were converged saddles that lead to the products, and those were at most 0.5 eV lower.", "As a test of the program alone, VASP made r²SCAN+rVV10 single points on the same structures for 1099 steps of smaller fragments without spin. Its barriers differed from our DFT code's by a mean 0.004 eV (0.6% of their mean size), and by at most 0.03."], "outcome": "The top is a saddle that was converged on DFT's forces, with a negative curvature along its mode. DFT relaxations from its two sides gave the structures before and after it. Those could stop at 0.05 eV/Å, so either may be a shelf and no true minimum.", "top_above_the_reactants_eV": {"rev-vdW-DF2": 0.56, "r²SCAN+rVV10": 0.57, "optB88-vdW": 0.56, "RPBE": 0.39, "range": "0.18 eV, 35% of their mean size (0.01 eV without RPBE)"}, "reaction_energy_eV": {"rev-vdW-DF2": 0.15, "r²SCAN+rVV10": 0.14, "optB88-vdW": 0.12, "RPBE": -0.14, "range": "0.29 eV, 211% of their mean size (0.03 eV without RPBE)", "signs": "differ, but only by RPBE's"}, "rates": {"about": "By transition-state theory, at kT/h over the highest in free energy of the top and the two sides, with no tunnelling, diffusion or count of equivalent paths. Where two fragments meet, a constant is per site, and is to be multiplied by both coverages. The adsorbate's atoms vibrate harmonically on a rigid slab, with imaginary modes and those under 50 cm⁻¹ raised to that, which understates the entropy of what is loosely bound.", "°C": [200, 300, 400], "forward": {"rev-vdW-DF2_zero_point_change_to_the_top_eV": -0.17, "rev-vdW-DF2_prefactor_over_the_top_at_300_°C_per_s": "2.8e+13", "log10_rate_constant_per_s": {"rev-vdW-DF2": [9.2, 10.0, 10.6], "r²SCAN+rVV10": [9.0, 9.9, 10.5], "optB88-vdW": [9.1, 10.0, 10.6], "RPBE": [11.0, 11.5, 11.9], "range": [2.0, 1.6, 1.4], "range_without_RPBE": [0.2, 0.1, 0.1]}}, "backward": {"rev-vdW-DF2_zero_point_change_to_the_top_eV": -0.02, "rev-vdW-DF2_prefactor_over_the_top_at_300_°C_per_s": "1.1e+12", "log10_rate_constant_per_s": {"rev-vdW-DF2": [7.9, 8.7, 9.2], "r²SCAN+rVV10": [7.6, 8.4, 8.9], "optB88-vdW": [7.6, 8.4, 8.9], "RPBE": [6.7, 7.6, 8.3], "range": [1.2, 1.1, 0.9], "range_without_RPBE": [0.3, 0.3, 0.3]}}}, "in_rev-vdW-DF2": {"apart": {"Sc(CH3CH(CH2)CH3)Cp2*": "Sc to 1 Al and 1 Sc; C to 1 Al; H to 1 Sc (×2); C to 1 Sc", "Sc(CH3C(CH2)CH3)Cp2*": "Sc to 1 Al; C to 1 Sc", "H*": "H to 2 Al and 1 Sc"}, "along_the_path": {"before": {"eV_against_the_top_on_the_structures_mesh": -0.36, "parting_C5–H6_Å": 1.16, "bonded": "C to 1 Sc (×2); H to 1 Sc"}, "top": {"eV_against_the_top_on_the_structures_mesh": 0.0, "parting_C5–H6_Å": 1.7, "bonded": "C to 1 Sc; H to 1 Al and 1 Sc"}, "after": {"eV_against_the_top_on_the_structures_mesh": -0.33, "parting_C5–H6_Å": 2.87, "bonded": "Sc to 1 Al; H to 2 Al and 1 Sc"}}, "at_the_top": {"bonds_to_the_slab_Å": {"C2–Sc(s)": [2.54], "H6–Al(s)": [1.85], "H6–Sc(s)": [2.04]}, "own_bonds_Å": {"Sc1–C2": 2.42, "C2–C5": 1.41, "C5–C7": 1.51, "C5–C11": 1.51, "Sc1–C15": 2.51, "Sc1–C17": 2.49, "C15–C17": 1.42, "Sc1–C19": 2.46, "C17–C19": 1.42, "Sc1–C21": 2.46, "C19–C21": 1.42, "Sc1–C23": 2.49, "C15–C23": 1.42, "C21–C23": 1.42, "Sc1–C25": 2.46, "Sc1–C27": 2.47, "C25–C27": 1.42, "Sc1–C29": 2.48, "C27–C29": 1.41, "Sc1–C31": 2.49, "C29–C31": 1.42, "Sc1–C33": 2.49, "C25–C33": 1.42, "C31–C33": 1.42}, "bader_charge_e": -0.41, "bader_charges_e": {"Sc1": 1.66, "C2": -0.41, "C5": -0.01, "C7": 0.02, "C11": 0.02, "C15": -0.15, "C17": -0.15, "C19": -0.14, "C21": -0.16, "C23": -0.17, "C25": -0.16, "C27": -0.13, "C29": -0.17, "C31": -0.17, "C33": -0.14}, "work_function_eV": {"clean": 4.43, "with_it": 3.71}, "d_band_centre_of_the_bonded_atoms_when_clean_eV": 1.96, "largest_move_of_a_slab_atom_Å": 0.27, "wavenumbers_cm-1": "558i 34 38 49 54 56 61 66 81 103 134 154 160 181 183 231 233 241 250 267 297 328 353 380 389 405 554 599 600 603 605 645 705 738 772 776 779 783 786 797 831 831 832 833 851 875 878 883 884 920 977 999 1002 1005 1007 1011 1023 1045 1048 1052 1055 1086 1125 1127 1207 1244 1246 1259 1316 1348 1356 1358 1359 1360 1362 1401 1411 1419 1424 1425 1428 1429 1440 1461 2826 2912 2917 2939 2976 2978 3006 3007 3063 3089 3099 3110 3126 3128 3136 3142 3148 3151", "structure_Å": "Sc1 0.00 0.00 3.68; C2 -0.18 -2.13 2.56; H3 -1.05 -1.55 2.19; H4 0.82 -1.82 2.21; C5 -0.38 -3.51 2.78; H6 -0.46 -4.24 1.26; C7 -1.74 -3.98 3.26; H8 -1.93 -5.02 2.99; H9 -1.75 -3.91 4.37; H10 -2.56 -3.36 2.87; C11 0.78 -4.34 3.27; H12 0.64 -5.41 3.04; H13 0.85 -4.24 4.37; H14 1.73 -4.02 2.83; C15 -2.51 -0.09 3.65; H16 -3.05 -0.66 2.89; C17 -2.08 -0.57 4.91; H18 -2.22 -1.58 5.30; C19 -1.46 0.50 5.60; H20 -1.04 0.46 6.60; C21 -1.48 1.64 4.75; H22 -1.09 2.63 4.98; C23 -2.14 1.27 3.54; H24 -2.34 1.92 2.69; C25 1.63 -0.25 5.51; H26 1.31 -0.68 6.46; C27 1.62 1.13 5.17; H28 1.27 1.94 5.81; C29 2.12 1.26 3.86; H30 2.24 2.19 3.30; C31 2.47 -0.03 3.39; H32 2.91 -0.26 2.42; C33 2.17 -0.97 4.41; H34 2.33 -2.04 4.36; Sc(s) -0.33 -2.60 0.07; Al(s) -0.94 -5.43 -0.07"}}, "notes": ["Whatever has over nine atoms other than H is in a wider cell than the rest. Each energy is taken against its own cell's clean slab."], "doubts": ["Some of these results are doubtful; see the notes after them."], "notes_on_the_results": {"doubts": ["Sc(CH3CH(CH2)CH3)Cp2* has a pose 0.32 eV lower in rev-vdW-DF2 that counts as broken, though its Sc–C distance is only 3.04 Å, so its energy depends on where a bond is taken to end."]}, "run_times": ["a search for a fragment's poses with the learned potential PET-MAD (146 atoms): 1,553 s on 16 vCPUs (Intel Xeon).", "a search for a step's saddles with the learned potential PET-MAD (146 atoms): 3,395 s on 16 vCPUs (Intel Xeon).", "rev-vdW-DF2 search for a saddle and its ends in our DFT code, with the learned potential PET-MAD choosing the steps, 2 runs (146 atoms): 1,158 to 4,104 s each on 16 vCPUs (Intel Xeon).", "rev-vdW-DF2 relaxation of a slab in our DFT code (112 atoms): 53 s on 16 vCPUs (AMD EPYC).", "rev-vdW-DF2 single point on a slab in our DFT code, with a search for lower electronic states, 3 runs (112 to 146 atoms): 47 to 514 s each on 16 vCPUs (AMD EPYC, Intel Xeon).", "r²SCAN+rVV10 single point on a slab in our DFT code, with a search for lower electronic states, 2 runs (112 to 146 atoms): 153 to 334 s each on 16 vCPUs (AMD EPYC, Intel Xeon).", "optB88-vdW single point on a slab in our DFT code, with a search for lower electronic states, 2 runs (112 to 146 atoms): 37 to 69 s each on 16 vCPUs (AMD EPYC, Intel Xeon).", "RPBE single point on a slab in our DFT code, with a search for lower electronic states, 2 runs (112 to 146 atoms): 37 to 142 s each on 16 vCPUs (AMD EPYC, Intel Xeon).", "searches for saddles and their ends with a learned potential, and not DFT (146 atoms): 25 s on one shared H100.", "rev-vdW-DF2 force constants of an adsorbate by finite differences in our DFT code, 6 runs (146 atoms): 847 to 4,808 s each on 16 vCPUs (AMD EPYC, Intel Xeon)."]}